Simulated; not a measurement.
{"formula": "Cd3O2Cl2", "space_group": "P2_1/c", "property": "relaxed structure and formation energy", "method": {"name": "r²SCAN", "program": "dft", "known_error": "On oxides and halides in our tests, it missed measured formation enthalpies by 0.07 eV per atom and volumes by 1% on average. Its competing phases and elements may have used any of our builds. Put on one zero, their energies agreed within 0.13 meV per atom in nine of ten, but about one magnetic run in fifty ended in another state."}, "notes": ["A learned potential took the relaxation's first steps, and DFT finished it. No distortion of lower symmetry was looked for, except any that an order of spins or orbitals brings, so the crystal may be unstable against one.", "The hull is built from a list of measured and predicted phases of these elements, in the same method. Most of those were relaxed by a learned potential and then loosely by DFT, which in a few left the potential's cell as it was.", "A label such as Cd1 counts that element's sites, in the structure's order.", "The formation energy is relative to hcp Cd, O₂ molecules and Cl₂ molecules.", "Our list of phases has no other structure of this formula, so none was compared.", "The gap of an oxide of Zn, Cd, In or tetravalent Sn in r²SCAN is often half the real one."], "structure": {"cell": {"a": 6.403, "b": 6.725, "c": 6.69, "beta": 115.81}, "sites": [["Cd", "2a", 0, 0, 0], ["Cd", "4e", 0.4126, 0.1281, 0.7718], ["O", "4e", 0.3324, 0.1132, 0.0636], ["Cl", "4e", 0.1923, 0.6346, 0.9332]], "relaxed_in": "r²SCAN", "before_relaxation": {"source": "a calculated one from the Materials Project", "space_group": "P2_1/c", "cell": {"a": 6.43, "b": 6.752, "c": 6.699, "beta": 115.84}, "sites": [["Cd", "2a", 0, 0, 0], ["Cd", "4e", 0.4123, 0.1271, 0.7707], ["O", "4e", 0.3325, 0.1136, 0.0634], ["Cl", "4e", 0.1916, 0.6358, 0.9332]]}}, "values": {"formation_energy_eV_per_atom": -1.314, "energy_above_hull_meV_per_atom": 0, "cohesive_energy_eV_per_atom": 2.95, "band_gap_eV": 1.78, "gap_is_direct": false, "least_direct_gap_eV": 1.95, "density_g_per_cm3": 5.64, "volume_Å3_per_atom": 18.52, "magnetic_order": "none", "dimensions_of_bonding": 3, "is_polar": false, "nearest_neighbours_Å": {"Cd–O": 2.12, "Cd–Cl": 2.73}, "neighbours": {"Cd1": "2 O at 2.12 Å (180° apart) and 4 Cl (2 at 2.76 and 2 at 2.87 Å) [CdO₂Cl₄ octahedron, angles 82 to 98°]", "Cd2": "3 O (1 at 2.15, 1 at 2.22 and 1 at 2.23 Å) and 2 Cl at 2.73 and 2.91 Å [distorted CdO₃Cl₂ square pyramid; 1 more Cl at 3.36 Å]", "O": "4 Cd at 2.12 to 2.23 Å", "Cl": "4 Cd at 2.73 to 2.91 Å"}, "shortest_distances_of_other_pairs_Å": {"Cd–Cd": 3.25}, "lowest_mixture_of_other_formulas": [{"formula": "CdO", "space_group": "Fm-3m", "share_of_atoms": 0.571, "formation_energy_eV_per_atom": -1.257, "structure_is_from": "the Materials Project"}, {"formula": "CdCl2", "space_group": "R-3m", "share_of_atoms": 0.429, "formation_energy_eV_per_atom": -1.378, "structure_is_from": "the Materials Project"}], "energy_above_that_mixture_meV_per_atom": -5}, "notes_on_the_results": {"notes": ["Through its 2 O and 4 Cl, Cd1 shares edges with 2 Cd, and corners with 14 Cd (Cd–O/Cl–Cd 111 to 139°). Through its 3 O and 2 Cl, Cd2 shares edges with 4 Cd, and corners with 7 Cd (Cd–O/Cl–Cd 111 to 139°).", "The relaxed crystal is itself among the listed phases, one from the Materials Project, and the Materials Project or the COD lists a sample in its space group.", "No moments survive from a start with parallel spins.", "The band gap is indirect, from a point near k = (0.5, 0.34, 0) to Γ. The least direct gap lies at Γ. Here k is in the reciprocal axes of the conventional cell."]}, "run_times": {"relaxation_and_ground_state": ["r²SCAN single point, 2 runs (14 atoms): 17 s (36 k-points, spin-polarised) and 30 s (144 k-points) on 4 vCPUs (AMD EPYC).", "r²SCAN relaxation (14 atoms, 36 k-points, 4 steps): 12 s on 16 vCPUs (AMD EPYC).", "r²SCAN single point with band energies (14 atoms, 36 k-points, bands at 89 k-points): 10 s on 16 vCPUs (AMD EPYC).", "r²SCAN single point with band energies, 2 runs (14 atoms, 36 k-points): 9 s (bands at 15 k-points) and 15 s (bands at 20 k-points) on 4 vCPUs (AMD EPYC).", "Together these used 11 vCPU-minutes."]}}